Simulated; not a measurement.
{"film": "amorphous In–Ga oxide (In:Ga = 1:2)", "defect": "two H in an oxygen vacancy", "method": "Plane-wave PAW DFT in VASP 6.6.1, with the potentials In_d, Ga_d_GW, Zn, O and H, at 450 eV, in a periodic amorphous cell of about 72 metal atoms, made self-consistent at the one k-point (¼, ¼, ¼). Each run begins with a rough one in PBEsol, which in a charged cell gives a BRMIX warning, as it starts from neutral atoms. Every run is a single point at a structure that r²SCAN relaxed in our DFT code, in a cell that a learned potential had quenched. A defect's structure is a minimum from a search about one site. It needn't be the lowest there, nor its charge the stable one. The cell has one defect for about 100 O, and a uniform background cancels any charge. Its O are matched to the perfect film's by the least movement, which also names any vacant site, and a distance from the defect is from the nearest of that site and its H. r²SCAN and LAK are meta-GGAs, and HSE06 is a screened hybrid. A shift is a core electron's binding energy, as XPS sees it, less its element's mean in the perfect cell. An initial-state shift has no hole, and is that of the depth of r²SCAN's 1s level, for the metals too. A shift with the hole comes from the cost in total energy of taking an electron from one atom's O 1s, In 3d, Ga 2p or Zn 2p shell and out of the cell, while the valence electrons relax, without spin, and the atoms and the other core electrons are held. That cost less the 1s level's depth is set against its mean over eight O, or two atoms of that metal, drawn at random from the perfect cell, and the difference is added to the initial-state shift. A defect's cell is aligned with the perfect one on the levels of the half of the atoms that lie furthest from the defect. The atoms described are any hydroxyl's O, the nearest metal to any H on metal and, where electrons are trapped, the nearby metal or pair of metals whose spheres gain most s electrons in r²SCAN. Beside an H, those must also match the metals that hold the electrons in our DFT code. If that leaves no O or no metal, the most changed one is added, which is that within 4 Å whose 1s level the defect moves most, up or down. In, Ga and Zn count as bonded to O within 2.65, 2.35 and 2.5 Å, and to H within 2.45, 2.2 and 2.25, and H to O within 1.3.", "film's_making": "The film is modelled by 8 cubic, periodic and stoichiometric cells of 180 atoms, with no surface and no hydrogen of their own. A learned potential cooled each from a melt, at 10 K/ps from 1,900 to 700 K, at no pressure. r²SCAN relaxed the cells to zero pressure, though a cube keeps a shear stress of about 1 GPa, and aged them: it put a vacancy (neutral, and +2) or a proton at each O, or a hydride beside each metal atom, relaxed, undid that and relaxed again, and kept any form that was over 0.04 eV lower with no O–O or metal–metal bond. A wider search can still find lower ones. A sputtered or ALD film isn't made so, and its structure may differ.", "known_errors": "An initial-state shift can have the wrong sign beside a defect: in our first 450 or so defects, r²SCAN's hole added 0.4 to 1.0 eV at a hydroxyl, and took 0.3 to 1.0 eV from a metal with trapped electrons, 0.2 ± 0.1 from a hydride's metal and 0.1 ± 0.2 from an O beside a vacancy. Beside a charged defect that was alone, with no free carriers, the shifts would be roughly 0.2 eV higher for each positive charge and lower for each negative one, which can be 100% of them, and that isn't added. The few drawn atoms leave the zero of the shifts with a hole unsure by about 0.04 eV, or 8% of a shift of 0.5 eV. In five defects' cells, a cutoff of 600 eV or four k-points moved r²SCAN's shifts by at most 0.01 eV, or 2% of their mean size. Between gases, such shifts were within about 5% of those of PySCF with all electrons, though each metal had only two or three gases. No larger cell was tried, and no second code has repeated a film.", "lab_check": "Against hydroxyls' measured O 1s shifts in eight crystalline hydroxides and oxyhydroxides, r²SCAN's were 14% (0.16 eV) off on average, mostly too small, which passes our bar of 25%. LAK's and HSE06's were 12% off. In amorphous InGaZnO₄, ZnGa₂O₄ and ZnAl₂O₄, seven separations of O 1s from a metal's line, less the same in that metal's own oxide, were 92% (0.23 eV) off in r²SCAN, which misses that bar, though the sources themselves scatter by 0.1 to 0.3 eV. The shifts of metal–metal bonds in GaSe and InSe had the right sign and were 33% too small, but are too few for a test. No shift at a vacancy or a hydride was checked.", "series": "XPS shifts: pairs of H in oxygen vacancies in amorphous In–Ga oxide (In:Ga = 1:2)", "cell": {"name": "cell 1, site 165", "atoms_with_no_defect": "In24 Ga48 O108", "side_Å": 13.02, "film's_density_g/cm³": 5.82}, "charge": "+2", "hydrogen_is": "one H on metal and a hydroxyl", "metals_about_the_vacant_site_in_the_perfect_film": "InGa2", "atoms_within_4_Å_of_the_defect_or_described_below,_by_their_numbers_in_this_cell,_xyz_in_Å": "the vacant site: -0.05 0.37 -0.23; H 179: 0.00 0.00 0.00; H 180: -1.88 1.61 -2.97; O 142: -1.87 0.68 -2.66; Ga 36: -1.18 -0.46 0.97; O 119: -2.20 3.30 -3.46; In 17: 0.13 0.18 -2.30; Ga 59: 0.10 2.49 0.12; O 84: 0.50 2.11 -1.65; Ga 26: -3.83 2.64 -4.12; O 97: 0.73 1.84 1.68; Ga 60: -1.70 3.90 -1.80; O 100: -2.48 -1.04 -0.24; In 19: -3.66 0.05 -1.66; O 149: -4.59 1.67 -2.73; O 156: 1.80 -2.30 -0.04; O 147: -2.00 0.93 1.92; O 163: 1.18 -1.01 2.50; O 150: -2.58 1.63 -5.86; O 109: -1.76 2.85 -0.24; O 129: -0.28 -1.88 -2.38; O 102: 3.11 0.18 -0.07; In 1: 2.38 0.58 1.96; O 120: -1.40 -1.77 2.24; O 106: 0.33 -0.30 -4.48; O 141: 2.23 -0.14 -2.63; Ga 34: 2.89 -1.38 -1.37; In 3: -0.87 0.42 -6.10; Ga 30: 0.64 -3.26 -1.24; Ga 40: -3.06 2.15 0.97; Ga 70: 1.90 -2.62 1.83; O 172: -3.37 -1.82 -2.64; O 103: -1.20 -3.53 -0.54; O 113: -0.22 4.95 -2.11; O 76: 1.12 4.04 0.05; O 85: -4.35 1.24 0.07; O 136: -4.68 4.40 -3.46; Ga 37: -2.98 5.31 -3.98", "about_this_form": ["This form is a minimum in r²SCAN, but not in HSE06. Relaxing it in HSE06 in our DFT code led to another structure, with a move of 0.6 Å and a formation energy about 0.1 eV lower. All values here, HSE06's included, are at r²SCAN's structure."], "atoms": [{"line": "O 1s of atom 142", "is": "a hydroxyl's O", "neighbours_(and_how_many_O_each_metal_has)": "In at 2.09 Å (5 O), In at 2.15 Å (6 O); H at 0.977 Å", "from_the_defect_Å": 0.98, "in_the_perfect_film": "Ga at 1.94 Å (5 O), In at 2.12 Å (6 O), In at 2.13 Å (6 O)", "moved_from_there_Å": 0.49, "initial-state_shift_in_r²SCAN_eV": 0.05, "of_which_the_change_from_the_perfect_film_eV": 0.87, "shift_with_the_hole_eV": {"r²SCAN": 0.69, "LAK": 0.82, "HSE06": 0.67}}, {"line": "Ga 2p of atom 36", "is": "the nearest metal to an H on metal", "neighbours": "O at 1.83, 1.87 and 1.88 Å; H at 1.59 Å; nearest metal In at 2.86 Å", "from_the_defect_Å": 1.59, "in_the_perfect_film": "O at 1.84, 1.84, 1.86 and 1.87 Å; nearest metal In at 2.88 Å", "moved_from_there_Å": 0.09, "initial-state_shift_in_r²SCAN_eV": 0.14, "of_which_the_change_from_the_perfect_film_eV": 0.28, "shift_with_the_hole_eV": {"r²SCAN": -0.04, "LAK": -0.03, "HSE06": -0.07}}], "other_atoms_within_4_Å": {"columns": "the atom (and its neighbours), its distance from the defect in Å, its initial-state shift in r²SCAN, and the change in that from the perfect film, in eV", "rows": ["O 119 (Ga3) 1.79 -0.06 0.09", "In 17 (5 O and 1 H, was 6 O) 2.08 0.06 0.35", "Ga 59 (4 O, was 5 O) 2.16 0.33 0.22", "O 84 (In2Ga, was In2Ga2) 2.31 0.13 0.12", "Ga 26 (4 O, was 5 O) 2.49 -0.06 0.16", "O 97 (InGa2) 2.54 0.14 0.35", "Ga 60 (4 O, was 5 O) 2.58 0.26 0.11", "O 100 (In2Ga) 2.70 -0.62 -0.02", "In 19 (6 O) 2.70 -0.38 0.12", "O 149 (InGa2) 2.72 -0.48 0.41", "O 156 (Ga3) 2.92 0.42 0.15", "O 147 (Ga3) 2.92 0.52 0.14", "O 163 (InGa2) 2.94 0.08 -0.04", "O 150 (In3, was In3Ga) 2.98 -0.14 -0.32", "O 109 (Ga3) 3.00 0.98 0.35", "O 129 (InGa3) 3.05 0.29 0.27", "O 102 (InGa2) 3.11 0.19 -0.01", "In 1 (5 O) 3.14 0.23 -0.05", "O 120 (InGa2) 3.17 -0.40 0.12", "O 106 (In2Ga2) 3.29 0.52 0.02", "O 141 (InGa2) 3.35 -0.05 0.14", "Ga 34 (5 O) 3.48 0.35 0.16", "In 3 (5 O) 3.50 -0.03 -0.08", "Ga 30 (5 O) 3.54 0.12 0.12", "Ga 40 (4 O) 3.70 0.35 0.09", "Ga 70 (5 O) 3.72 0.03 0.03", "O 172 (In2Ga) 3.75 -0.33 0.11", "O 103 (InGa2, was In2Ga2) 3.77 -0.30 0.10", "O 113 (In2Ga, was In2Ga2) 3.84 -0.33 -0.31", "O 76 (InGa3) 3.86 -0.11 0.03", "O 85 (In2Ga) 3.93 0.10 0.12", "O 136 (In2Ga2, was In2Ga) 3.99 -0.13 0.99", "Ga 37 (6 O, was 5 O) 4.00 0.01 0.67"]}, "initial-state_shifts_in_r²SCAN_of_the_cell's_106_O_other_than_a_hydroxyl's": {"mean_change_from_the_perfect_film_of_the_21_within_4_Å_eV": 0.13, "greatest_eV": {"here": 0.98, "at_the_same_sites_in_the_perfect_film": 0.63}, "number_over_+0.8_eV": {"here": 1, "at_the_same_sites_in_the_perfect_film": 0}}, "rough_addition_to_the_shifts_beside_the_defect_if_it_were_alone,_with_no_background_or_free_carriers,_as_a_point_charge_in_the_film's_calculated_static_permittivity_eV": 0.41, "mean_seconds_for_one_hole_on_16_vCPUs,_with_the_last_two_starting_from_r²SCAN's_orbitals": {"the start in PBEsol": 234, "r²SCAN": 380, "LAK": 488, "HSE06": 2680}, "run_times": ["r²SCAN ground state, with core levels and field gradients, in VASP, 2 runs (180 to 181 atoms): 533 to 679 s each on 16 vCPUs (AMD EPYC).", "single points with a core hole in r²SCAN, then LAK, then HSE06, in VASP, 2 runs (181 atoms): 3,289 to 4,281 s each on 16 vCPUs (AMD EPYC).", "LAK ground state, with core levels and field gradients, in VASP (181 atoms): 942 s on 16 vCPUs (AMD EPYC).", "HSE06 ground state, with core levels and field gradients, in VASP (181 atoms): 3,343 s on 16 vCPUs (Intel Xeon)."]}